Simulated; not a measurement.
{"formula": "Ca3Ga3SbSi2O14", "space_group": "P321", "property": "surface energy and band edges", "of": {"face": "(1 0 -1 1)", "terminations": ["half a plane of O, with 2 O at 0.20 Å, CaSb at 0.60 Å, half a plane of O at 0.98 Å and 2 O at 1.24 Å beneath it as cut", "half a plane of O, with half a plane of O at 1.09 Å and Si at 1.30 Å beneath it as cut"]}, "method": {"name": "r²SCAN on a slab", "program": "dft"}, "notes": ["The cut isn't flat, but goes round some atoms.", "The cut breaks 11.5 Ca–O (2.37 to 2.88 Å), 5.7 Ga–O (1.83 to 1.86 Å) and 1.4 Sb–O (1.98 Å) bonds per nm², for the two new faces together.", "The slab's two sides differ, so its energy and stress are their means, and any pair of numbers is in the order of the terminations.", "The slab is bare and stoichiometric. A learned potential (PET-OMat) chose its cut.", "The values leave out spin–orbit coupling.", "The remaining notes are on the crystal's structure and ground state.", "The gap in r²SCAN is typically 20 to 30% too narrow, by our tests."], "caution": "Some of these results are doubtful; see the notes after them.", "structure": {"cell": {"a": 8.099, "c": 4.994}, "sites": [["Ca", "3e", 0.4265, 0, 0], ["Ga", "3f", 0.7467, 0, 0.5], ["Sb", "1a", 0, 0, 0], ["Si", "2d", "1/3", "2/3", 0.4512], ["O", "2d", "1/3", "2/3", 0.7712], ["O", "6g", 0.0857, 0.2256, 0.7661], ["O", "6g", 0.156, 0.68, 0.3128]], "relaxed_in": "r²SCAN", "starting_structure": "a calculated one from the Materials Cloud three-dimensional crystals database, as copied in the data set Massive Atomic Diversity", "slab": {"atoms": 115, "thickness_A": 20.3, "surface_cell": {"a": 8.1, "b": 9.51, "gamma": 64.8}}}, "values": {"mean_surface_energy_J_per_m2": null, "ionisation_energy_eV": null, "electron_affinity_eV": null}, "ground_state": {"method": "r²SCAN", "program": "dft", "energy_above_hull_meV_per_atom": 0, "magnetic_order": "none"}, "notes_on_the_results": {"notes": ["As cut, the slab has an electric field inside, from a polar cut or from charge that passes between its sides, and it wasn't relaxed. Another termination of this face needn't have one. Such a field tilts a slab's levels, and makes its energy depend on its thickness. So its figures are unreliable, and none is given as a value."], "on_the_method": {"known_error": "None applies, since it gives no value."}}, "run_times": {"this_property": ["The learned potential PET-OMat, first guess at the structure, which DFT may not use (23 atoms): 9 s on 4 vCPUs (Intel Xeon).", "The learned potential PET-OMat, screening and relaxations of candidate slabs, 5 runs (at most 128 atoms): from 94 s (1 face) to 7.8 min (12 faces) on 16 vCPUs, summing to 16 min.", "r²SCAN relaxation in a fixed cell, 6 runs (cell with vacuum): from 38 s (46 atoms, 8 k-points, 7 steps) to 7.0 min (115 atoms, 24 k-points, 7 steps) on 16 vCPUs, summing to 14 min.", "r²SCAN single point, 22 runs: from 31 s (46 atoms, 15 k-points, cell with vacuum) to 8.5 min (138 atoms, 36 k-points, cell with vacuum) on 16 vCPUs (AMD EPYC), summing to 76 min.", "r²SCAN single point, 7 runs: from 21 s (23 atoms, 60 k-points) to 76 s (23 atoms, 108 k-points) on 4 vCPUs (AMD EPYC), summing to 5.1 min.", "r²SCAN single point with band energies, 2 runs (bands at 22 k-points, cell with vacuum): 1.7 min (69 atoms, 15 k-points) and 12 min (115 atoms, 44 k-points) on 16 vCPUs (AMD EPYC).", "r²SCAN single point with band energies, 2 runs (23 atoms, 36 k-points, bands at 1 k-point): 17 to 19 s each on 4 vCPUs (AMD EPYC).", "HSE06 single point with band energies (23 atoms, 36 k-points, bands at 2 k-points): 45 s on 16 vCPUs (AMD EPYC).", "HSE06 single point (46 atoms, 6 k-points, cell with vacuum): 10 min on 16 vCPUs (AMD EPYC).", "HSE06 single point (69 atoms, 10 k-points, cell with vacuum): 5.9 min on 16 vCPUs (AMD EPYC).", "Together these used 37 vCPU-hours.", "These runs were for 7 cuts of its faces together."]}}